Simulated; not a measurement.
{"formula": "SrLaInO4", "space_group": "Pca2_1", "property": "point defect", "of": {"defect": "Sr vacancy"}, "method": {"name": "HSE06 supercell at one k-point, with the atoms held where r²SCAN left them after a search in PBEsol, and corrected for its size", "program": "VASP 6.6.1, with our DFT code for the band gap and the permittivities, and pydefect 0.10.1 for the correction", "known_error": "This sort of defect wasn't checked systematically, but donors' levels deeper than 0.1 eV were 0.3 eV from measured ones on average, and anion vacancies' 0.5 eV; it binds localised holes less deeply than our study in r²SCAN, by up to 2 eV in the widest gaps."}, "notes": ["Charges from +4 to −2 were calculated, in a supercell of 112 atoms whose images lie 11.9 Å apart. There, at one mean-value k-point, away from Γ, VASP relaxed 59 defect structures with PBEsol, and then, with r²SCAN, the best at each charge that the defect held. A relaxation stops, often at its first step in the second functional, once it is predicted to gain under 4 meV more in the first or 8 meV in the second, and that gain is counted. One that runs out of steps may have up to 50 meV left. The size correction (after Kumagai and Oba) uses a static permittivity of 17.6 to 17.9 by axis.", "At a charge of 0 or above, the vacancy's holes can bond the anions around it in many ways. So further starting structures brought those anions together, or moved one towards the empty site. The most promising new structures, if any, were also relaxed in r²SCAN, and count where it finds them clearly lower. A still lower one isn't ruled out.", "Only the nearest neighbours are listed, so longer bonds may be left out.", "The remaining notes are on the crystal's structure and ground state.", "The gap in r²SCAN is typically 20 to 30% too narrow, by our tests."], "caution": "Some of these results are doubtful; see the notes after them.", "structure": {"cell": {"a": 12.557, "b": 5.945, "c": 5.86}, "sites": [["Sr", "4a", 0.1477, 0.2067, 0], ["La", "4a", 0.146, 0.6932, 0.4808], ["In", "4a", 0.0005, 0.2461, 0.4895], ["O", "4a", 0.0281, 0.46, 0.7804], ["O", "4a", 0.0324, 0.9511, 0.69], ["O", "4a", 0.1696, 0.3008, 0.4138], ["O", "4a", 0.1744, 0.7756, 0.0823]], "relaxed_in": "r²SCAN", "starting_structure": "a calculated one from the Materials Project"}, "values": {"host_band_gap_eV": 4.31, "stable_charges": [3, 2, -2], "further_charges_may_be_stable": true, "transition_levels": [{"charges": "+3/+2", "above_valence_band_eV": 0.82, "below_conduction_band_eV": 3.49}, {"charges": "+2/-2", "above_valence_band_eV": 0.94, "below_conduction_band_eV": 3.36}]}, "ground_state": {"method": "r²SCAN", "program": "our DFT code", "energy_above_hull_meV_per_atom": 35, "magnetic_order": "none"}, "notes_on_the_results": {"notes": ["VASP then ran HSE06 on seven of the defect's structures and on the perfect cell, with the atoms held. Those are the states that were stable in r²SCAN or might become so, and the hybrid hasn't tested any other charge. The valence-band top is the perfect cell's highest level, moved by r²SCAN's step from its k-point to the true top, and the gap of 4.3 eV is HSE06's by our DFT code.", "As the Fermi level rises through the gap, the defect's charge goes from +3 to +2, then −2. (+3/+2) lies 0.82 eV above the valence-band top and 3.49 eV below the conduction-band bottom. (+2/−2) lies 0.94 eV above the valence-band top and 3.36 eV below the conduction-band bottom. It takes more than one electron at once (negative U), and there the charge +1 lies 1.10 eV higher, 0 lies 0.66 eV higher and −1 lies 0.03 eV higher.", "Counting from the valence-band top, the study from r²SCAN's energies, in the same gap, has (+3/−1) unsettled at 0.75 eV; (−1/−2) at 1.27 eV. That study's energy at a charge of −1 isn't plain r²SCAN's, whose self-interaction tends to spread a carrier. The trapped hole's energy is taken from its orbital, as calculated in the same structure without that carrier. Not all of that study's levels are settled.", "At a charge of −2, its 6 nearest O (at first 2.41 to 2.78 Å away) move by 0.1 to 0.4 Å outwards. At a charge of +2, one O atom nearby moves 3.6 Å, into the empty site, and then has 2 O at 1.46 to 1.51 Å. At a charge of +3, with one unpaired electron and 96% of the atoms' spin on three O, one O atom nearby moves 3.2 Å, into the empty site, and then has 2 O at 1.35 to 1.39 Å.", "At a charge of +3, HSE06 leaves a force of 1.5 eV/Å, net of any in the perfect cell, on an atom, so that state might gain up to some tenths of an eV by relaxing. With self-interaction taken out, the study in r²SCAN traps a hole 1.27 eV from the valence-band top, at a charge of −1. Methods can differ by half an eV or more on such a carrier, even on one structure.", "HSE06 often makes so wide a gap too narrow, by a few tenths of an eV or, in the widest, by over 2 eV, so levels may lie further from one edge or both than is given, and one just inside the true gap may be missed."]}, "run_times": {"this_property": ["Our DFT code, r²SCAN single point (28 atoms, 24 k-points): 27 s on 4 vCPUs (Intel Xeon 6975P-C).", "Our DFT code, HSE06 single point with band energies (28 atoms, 18 k-points, bands at 1 k-point): 2.5 min on 16 vCPUs (AMD EPYC).", "Our DFT code, r²SCAN single point with band energies (28 atoms, 75 k-points, bands at 4 k-points): 16 s on 4 vCPUs (AMD EPYC 9R05).", "Our DFT code, r²SCAN DFPT Γ-point phonons, permittivity and Born charges with their ground state (28 atoms, 24 k-points, further k-points of its own for the field's response): 7.1 min on 4 vCPUs (Intel Xeon 6975P-C).", "pydefect, finite-size charge corrections, 71 runs: 2 to 5 s each on 4 vCPUs, summing to 2.9 min.", "Its runs, timed or not, include those on the perfect crystal, and the semilocal search for the defect's structures."]}}